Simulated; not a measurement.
{"material": "amorphous Zn₅₅Sn₄₅ oxide", "family": "amorphous oxide semiconductors", "design": {"base": "Zn", "second": "Sn", "second_percent": 45, "third": null, "third_percent": 0, "fourth": null, "fourth_percent": 0}, "nominal_atomic_percent": {"O": 59.18, "Sn": 18.37, "Zn": 22.45}, "method": "The learned potential PET-MAD-S 1.6 cooled 6 melts of about 98 atoms (starting temperature 2800 to 3500 K) at 62 to 77 K/ps, with its pressure corrected to DFT's, to 45% of their starting temperature, and then to 300 K in a few ps. r²SCAN+rVV10 then relaxed each glass's atoms and volume at 0 K. Springs kept the hot anions from pairing. So fast a quench leaves more disorder than a real glass has, and the composition may really crystallise or unmix. VASP then calculated the cells in r²SCAN+rVV10 at one k-point, without spin. A cell counts as relaxed if no force is over 0.15 eV/Å. A learned potential proposes how the ions follow a strain or a field, and directions in which it slides are pinned. That can leave one cell's modulus a fifth too high. The moduli are Voigt's averages, an upper bound. Neighbours are counted within 1.32 times the cation's usual distance to its three nearest anions, and their means are over the cations. The mean bond length averages each kind of bond's median. The formation energy is from the elements' crystals and molecules, whose runs had their own cutoff and k-meshes, with no correction. The electrons' responses are plain r²SCAN's. ε∞ is from our DFT code, by perturbation theory on a 3×3×3 mesh, with the cells as VASP had relaxed them. The ions' part of κ is VASP's, with Born charges from a finite field at one k-point. The spectrum is VASP's, of independent electrons on a 3×3×3 mesh, with the empty bands raised by HSE06's shift. Tauc's line is fitted where α is 30,000 to 200,000 per cm, and no gap is given where it ends well below the cells' lowest transitions. The index is at 633 nm, from our DFT code's ε∞, with that spectrum's dispersion.", "check_against_measurements": {"summary": "Against measurements on dense films and bulk glasses of oxides and oxynitrides, this method's mean error, and its root-mean-square error in a change, were: density 1% low and 5% (45 cases); Young's modulus 18% low and 21% (29 cases); index 1% high and 3% (34 cases); dielectric constant κ 3% low and 37% (76 cases); Tauc gap 13% low and 23% (31 cases, and 1 with no value). Over amorphous materials of all sorts, they were 1% high and 2% for 50 bond lengths, and 1% high and 13% for 53 coordination numbers. No formation energy or thermal conductivity was compared. Those cases had ε∞ from VASP's finite field at one k-point, so the index and κ with our DFT code's ε∞ haven't been compared with measurements.", "properties": {"density": {"bar": "met", "least_change_taken_as_resolved": "12%"}, "Young's modulus": {"bar": "missed, with an error in a change of 21% (23% among films), against a bar of 11% and 64% for predicting no change", "least_change_taken_as_resolved": "26%"}, "refractive index": {"bar": "missed, with an error in a change of 4.1% among films, against a bar of 3.5% and 19% for predicting no change", "least_change_taken_as_resolved": "7%"}, "dielectric constant κ": {"bar": "missed, with an error in a change of 37% (45% among films), against a bar of 15% and 90% for predicting no change", "least_change_taken_as_resolved": "57%"}, "mean bond length": {"bar": "missed, with an error in a change of 2.7% among films, against a bar of 2% and 22% for predicting no change", "least_change_taken_as_resolved": "4%"}, "mean coordination number": {"bar": "missed, with an error in a change of 13% (15% among films), against a bar of 10% and 69% for predicting no change", "least_change_taken_as_resolved": "17%"}}}, "density_g_per_cm3": {"mean": 6.23, "standard_error": 0.034, "cells": 6}, "youngs_modulus_gpa": {"mean": 110.391, "standard_error": 3.782, "cells": 6}, "refractive_index": {"mean": 2.135, "standard_error": 0.017, "cells": 4}, "static_dielectric_constant": {"mean": 14.695, "standard_error": 0.548, "cells": 4}, "mean_coordination": {"mean": 5.075, "standard_error": 0.025, "cells": 6}, "mean_bond_length_angstrom": {"mean": 2.041, "standard_error": 0.002, "cells": 6}, "formation_energy_ev_per_atom": {"mean": -1.677, "standard_error": 0.003, "cells": 6}, "reuss_lower_bound_on_youngs_modulus_gpa": 97.352, "neighbours": {"O": {"Sn": {"number": 1.779, "median_distance_angstrom": 2.06}, "Zn": {"number": 1.721, "median_distance_angstrom": 2.021}}, "Sn": {"O": {"number": 5.731, "median_distance_angstrom": 2.06}}, "Zn": {"O": {"number": 4.538, "median_distance_angstrom": 2.021}}}, "notes_on_the_results": {"remarks": ["HSE06's highest filled and lowest empty levels at Γ, which may be a defect's, lie 1.93, 2.20, 2.24, 2.33 eV apart in the cells. It puts the six levels on each side of the gap 1.20 eV further apart, on average, than r²SCAN does.", "No Tauc gap is given, since the fitted line ends below the cells' lowest transitions.", "The cells' own indices are 2.180, 2.140, 2.107, 2.113, and those cells' mean density is 6.211 g/cm³."]}, "run_times": ["r²SCAN response to a field in our DFT code, 4 runs (98 atoms): 26 to 29 s each on one H100."]}